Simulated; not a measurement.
{"title": "SiH₂(g) + H* → SiH₃*, at a surface Ge atom next to Si on H-covered Si(001)-2×1", "sort": "insertion in a surface bond", "process": "epitaxy on Si from the vapour, or its doping, pretreatment or contamination", "equation": "SiH₂(g) + H* → SiH₃*", "surface": "H-covered Si(001)-2×1: rows of dimers, eight to a cell. Each dangling bond bears H. The site is the two atoms of one dimer (Ge and Si), which each bear H. The step takes place at the first of those two atoms. In the equation, * marks a group on the surface.", "molecules": ["silylene"], "series": [{"series": "insertion in a surface bond, as the site's atoms change (reaction: SiH₂(g) + H* → SiH₃*; crystal: Si; face: (001)-2×1; cover of the other sites: H)", "what_changes": "the site's atoms", "here": "at a surface Ge atom next to Si"}, {"series": "insertion in a surface bond, as the reaction changes (crystal: Si; face: (001)-2×1; cover of the other sites: H; at a surface Ge atom next to Si)", "what_changes": "the reaction", "here": "SiH₂(g) + H* → SiH₃*"}], "method": {"slab": "The slab has 7 atomic layers, and was built at the bulk's r²SCAN+rVV10 lattice constants. Its lowest two layers are held, as is the underside's ending of H. The top's reconstruction and cover were chosen, and weren't tested against others. For this record DFT relaxed all but the 64 held atoms of the slab's 160 (GeSi₁₁₁H₄₈), in a periodic cell of 15.37 by 15.37 Å at 90° (2.36 nm²) that is 25 Å high.", "dft": "Plane-wave PAW DFT in our DFT code, with a cutoff of 510 eV (around which the plane waves fade out), the single k-point (0.25, 0.25), Gaussian smearing of 0.02 eV and a dipole correction. Each gas is one molecule in a box, at the same cutoff. Structures were converged on r²SCAN+rVV10's own forces, to 0.03 eV/Å unless a doubt says otherwise, by our optimiser, in which a learned potential only chooses the next point. Each energy is then a single point with a search for lower electronic states, magnetic ones included. The values in HSE06-D3(BJ), rev-vdW-DF2, RPBE and ωB97M-V are such single points on r²SCAN+rVV10's structures, and not those methods' own minima or saddles. RPBE has no dispersion term, so can put a state that dispersion binds, as it does a large adsorbed molecule, far too high.", "search": "Paths were searched with the potential PET-MAD (PET-MAD-S 1.6, learned from r²SCAN without spin), with D3(BJ) added. From 1 choice of reacting atoms it relaxed 112 poses with the bonds half made, tried to climb from 18 of them to saddles, and drove the bonds from 10 other starts, and found 17 paths, repeats included. One of the lowest paths was then tried in DFT. A lower path, or another reaction altogether, may exist. Any barrier between the gas and the path's start wasn't searched for in DFT.", "clusters": "A value “on a cluster” is the slab's in ωB97M-V, plus the named method's less ωB97M-V's on H12GeSi4, which is cut from each structure around the reacting atoms, with H on its 8 cut bonds. A gas is its own cluster. Those runs are our DFT code's, all-electron and scalar-relativistic, with the functionals in x2c-TZVPPall with added diffuse functions, and with no counterpoise correction. CCSD(T) is on restricted Hartree–Fock orbitals, with a frozen core and frozen natural orbitals, in x2c-TZVPPall, and MP2 adds the step to x2c-QZVPPall with diffuse functions, without extrapolating. Whatever the cluster leaves out, such as most of a molecule's binding by dispersion, stays the hybrid's. As a test of the cut, the change from r²SCAN+rVV10 to ωB97M-V in the reaction energy differs by 0.05 eV between cluster and slab, or 1% of that value.", "zero_point_terms": "They are harmonic, from the vibrations of 9 atoms at and around the reacting bonds, with all the others held. Each is for r²SCAN+rVV10's own states, and needn't suit a method whose value is between others."}, "known_errors": ["This sort of step hasn't been checked against measurements. Where 17 of our saddles' energies from the gas were set against experiments, mostly for small molecules on silicon and metals, r²SCAN+rVV10 was off by 0.38 eV on average (70% of their mean size), and too low in 16. On the same structures the error was 0.30 eV (55%) in rev-vdW-DF2, 0.28 eV (51%) in RPBE.", "In 94 random steps of this kind, a second search with two to four times the tries found a path more than 0.1 eV lower, or one with no barrier, in 6, where barriers averaged 1.0 eV. Six slower ones hadn't ended, and neither search can find a mechanism that wasn't among its routes.", "On our structures, mostly of non-metals, VASP's single points repeated 133 of r²SCAN+rVV10's barriers to 0.008 eV on average (1% of their mean size), and 159 reaction energies to 0.012 eV (1%). A finer k-mesh moved such values by under 0.01 eV on average (under 1%), and by 0.17 eV at most.", "Energies are electronic ones, extrapolated to no smearing, with no zero-point, thermal or entropy terms and no spin–orbit coupling. They hold for this slab and coverage, and the slab's size wasn't varied for this case."], "doubts": ["Some of these results are doubtful; see the notes after them."], "reacting_bonds": {"site_and_mechanism": "the Si atom enters the Ge–H bond", "bonds_to_form": ["Si161–Ge11", "Si161–H159"], "bonds_to_break": ["Ge11–H159"]}, "outcome": "No barrier was found along this path. DFT followed it downhill to the reacted state. It starts 0.16 eV below the reactants apart, with the gas's nearest atom 3.0 Å from one of the surface's.", "values": [{"quantity": "barrier from the path's start to its end", "definition": "No saddle was found, in r²SCAN+rVV10. The other methods didn't test that.", "eV": {"r²SCAN+rVV10": 0.0}}, {"quantity": "reaction energy", "definition": "The energy of the path's end less that of the reactants apart. It's negative where the step releases energy. The product is the minimum in which this path ends, and may not be the lowest.", "eV": {"r²SCAN+rVV10": -3.1, "CCSD(T) on a cluster": -2.88, "HSE06-D3(BJ)": -3.15, "rev-vdW-DF2": -2.87, "RPBE": -2.59, "ωB97M-V": -2.83}, "agreement": "The slab's 4 methods with dispersion agree on the sign, and span 0.32 eV, or 10% of r²SCAN+rVV10's value. RPBE, without dispersion, has the same sign as r²SCAN+rVV10.", "zero_point_term_to_add_eV": {"r²SCAN+rVV10": 0.16}}], "states": {"about": "All of these are r²SCAN+rVV10's, unless a key names another method. An atom's number is its place in the cell, and a bonded neighbour is any atom within about 1.3 times the sum of the covalent radii, which at a saddle can be a mere contact. Energies count from the surface before the step, with any arriving gas far away. Stiff vibrations are the harmonic ones above 1300 cm⁻¹, of the atoms around the reacting bonds alone. Bader's charges are left out where their basins were doubtful, and on a slab with covalent bonds between like atoms, where their signs can mislead. Löwdin's are on another scale, and are too positive by the electrons that their orbitals miss, as their mean shows. A slab's gap and edges are those of the whole thin slab at its k-points, surface states and underside included, so they aren't the material's own. Those points omit Γ, so they can overstate even the slab's gap, and serve only to compare states. Where a molecule has no bound empty level, its LUMO is a state of its box. The dipole is the whole cell's, and is positive where its positive end is on top.", "in_order": [{"state": "the surface before the step", "is": "a minimum", "lengths_Å": {"Ge11–H159": 1.54}, "stiff_vibrations_per_cm": [2064, 2160], "bonded_neighbours_Å": {"Ge11": "H159 1.54, Si23 2.39, Si27 2.39, Si12 2.45", "H159": "Ge11 1.54"}, "loewdin_charges_e": {"Ge11": 0.03, "H159": -0.01, "mean of all atoms": 0.04}, "gap_eV": {"r²SCAN+rVV10": 1.98, "HSE06-D3(BJ)": 2.44}, "band_edges_from_the_vacuum_eV": {"r²SCAN+rVV10": {"highest_filled": -5.37, "lowest_empty": -3.39}, "HSE06-D3(BJ)": {"highest_filled": -5.62, "lowest_empty": -3.18}}, "dipole_e_Å": 0.21}, {"state": "the arriving gas", "is": "a molecule of SiH₂", "stiff_vibrations_per_cm": [2040, 2044], "bonded_neighbours_Å": {"Si161": "H163 1.52, H162 1.52"}, "loewdin_charges_e": {"Si161": 0.29, "mean of all atoms": 0.05}, "homo_lumo_gap_eV": {"r²SCAN+rVV10": 2.58, "HSE06-D3(BJ)": 3.01}}, {"state": "the path's start", "is": "no minimum, but the point from which DFT's free relaxation began, as the potential's search placed it", "energy_eV": -0.16, "lengths_Å": {"Si161–Ge11": 4.23, "Si161–H159": 2.95, "Ge11–H159": 1.55}}, {"state": "the path's end", "is": "a minimum", "energy_eV": -3.1, "lengths_Å": {"Si161–Ge11": 2.37, "Si161–H159": 1.49, "Ge11–H159": 3.21}, "stiff_vibrations_per_cm": [2153, 2201, 2215, 2216], "bonded_neighbours_Å": {"Ge11": "Si161 2.37, Si23 2.40, Si27 2.40, Si12 2.45", "H159": "Si161 1.49", "Si161": "H159 1.49, H163 1.49, H162 1.49, Ge11 2.37"}, "loewdin_charges_e": {"Ge11": -0.1, "H159": -0.06, "Si161": 0.44, "mean of all atoms": 0.04}, "gap_eV": {"r²SCAN+rVV10": 1.98, "HSE06-D3(BJ)": 2.44}, "dipole_e_Å": 0.22}]}, "structures": {"about": "Positions in Å of the reacting groups and the atoms that hold them, with the vacuum along +z. The slab is periodic in its plane, so two bonded atoms may be printed a cell apart. The minima and saddles are r²SCAN+rVV10's.", "the path's start": "Ge11 8.43 7.67 15.05; Si12 10.88 7.68 15.00; Si23 7.80 5.74 13.78; Si27 7.80 9.62 13.80; H159 7.93 7.63 16.52; Si161 8.97 6.76 19.14; H162 8.39 5.35 19.09; H163 10.36 6.22 18.81", "the path's end": "Ge11 8.39 7.68 15.04; Si12 10.84 7.69 14.99; Si23 7.80 5.75 13.76; Si27 7.79 9.63 13.77; H159 7.87 8.88 17.97; Si161 7.58 7.60 17.27; H162 6.12 7.36 17.27; H163 8.26 6.49 17.99"}, "notes_on_the_results": {"doubts": ["The single point of the arriving gas has a force of 0.24 eV/Å, where the run that made its structure had 0.01."]}, "run_times": ["relaxations with the learned potential PET-MAD and D3(BJ) (160 atoms): 20 s on 8 vCPUs (Intel Xeon).", "search for the step's paths with the learned potential PET-MAD and D3(BJ) (163 atoms): 4,394 s on 16 vCPUs (AMD EPYC).", "r²SCAN+rVV10 relaxation in our DFT code, with the learned potential PET-MAD choosing the steps, 3 runs (160 to 163 atoms): 55 to 218 s each on 16 vCPUs (AMD EPYC).", "r²SCAN+rVV10 single point in our DFT code, with a search for lower electronic states, 5 runs (160 to 163 atoms): 118 to 572 s each on 16 vCPUs (AMD EPYC, Intel Xeon).", "r²SCAN+rVV10 relaxation of a molecule in our DFT code, with the learned potential PET-MAD choosing the steps (3 atoms): 16 s on 8 vCPUs (AMD EPYC).", "r²SCAN+rVV10 single point of a molecule in our DFT code, with a search for lower electronic states (3 atoms): 55 s on 8 vCPUs (AMD EPYC).", "r²SCAN+rVV10 search for saddles and their ends in our DFT code, with the learned potential PET-MAD choosing the steps (163 atoms): 259 s on 16 vCPUs (AMD EPYC).", "rev-vdW-DF2 single point of a molecule in our DFT code, with a search for lower electronic states (3 atoms): 14 s on 8 vCPUs (AMD EPYC).", "RPBE single point of a molecule in our DFT code, with a search for lower electronic states (3 atoms): 8 s on 8 vCPUs (AMD EPYC).", "HSE06-D3(BJ) single point of a molecule in our DFT code, with a search for lower electronic states (3 atoms): 20 s on 8 vCPUs (AMD EPYC).", "ωB97M-V single point of a molecule in our DFT code, with a search for lower electronic states (3 atoms): 45 s on 8 vCPUs (AMD EPYC).", "rev-vdW-DF2 single point in our DFT code, with a search for lower electronic states, 2 runs (160 to 163 atoms): 77 to 88 s each on 16 vCPUs (AMD EPYC).", "RPBE single point in our DFT code, with a search for lower electronic states, 2 runs (160 to 163 atoms): 61 to 64 s each on 16 vCPUs (AMD EPYC).", "HSE06-D3(BJ) single point in our DFT code, with a search for lower electronic states, 2 runs (160 to 163 atoms): 24 to 28 s each on one H200.", "ωB97M-V single point in our DFT code, with a search for lower electronic states, 2 runs (160 to 163 atoms): 63 s each on one H200.", "r²SCAN+rVV10 force constants by finite differences in our DFT code, 2 runs (160 to 163 atoms): 520 to 1,136 s each on 16 vCPUs (AMD EPYC).", "r²SCAN+rVV10 force constants by finite differences in our DFT code (3 atoms): 43 s on 8 vCPUs (AMD EPYC).", "single points of a molecule or a capped cluster in HSE06-D3(BJ), ωB97M-V, r²SCAN+rVV10, in a triple-zeta basis, in our DFT code, 3 runs (3 to 17 atoms): 4 to 16 s each on 8 vCPUs (AMD EPYC).", "CCSD(T) of a molecule or a capped cluster in a triple-zeta basis, with MP2 in a quadruple-zeta one, in our DFT code, 2 runs (3 to 14 atoms): 5 to 51 s each on 8 vCPUs (AMD EPYC).", "CCSD(T) of a molecule or a capped cluster in a triple-zeta basis, with MP2 in a quadruple-zeta one, in our DFT code (17 atoms): 50 s on 16 vCPUs (AMD EPYC)."]}